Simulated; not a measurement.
{"formula": "NiCl2", "space_group": "R-3m", "property": "the electronic and static permittivities, Born charges and optical vibrations at Γ", "method": {"name": "the dielectric response, starting from the crystal as relaxed in r²SCAN+D4", "program": "our DFT code", "run_in": "r²SCAN+D4, with HSE06's ε∞", "as_run": ["Our DFT code calculated the vibrations at Γ and the Born charges in r²SCAN+D4, from the forces and the Berry phases with atoms moved, for the relaxed crystal, in its magnetic order. Perturbation theory here doesn't take that functional with spin, so the electronic permittivity is HSE06's, on the same structure. In our tests HSE06's electronic permittivity was 5% below the measured one in MnO, and 7 to 25% below PBEsol+U's in four oxides."], "by_quantity": ["birefringence: HSE06, on the structure from r²SCAN+D4, of the electrons alone, at long wavelengths; in size", "electronic permittivity: HSE06, on the structure from r²SCAN+D4", "refractive index: HSE06, on the structure from r²SCAN+D4, of the electrons alone, at long wavelengths"], "in_general": "Perturbation theory gives the electronic permittivity and, except in most magnets, the Born charges. Where it can't take the ground state's functional, another stands in. Harmonic vibrations give the ions' part. Against measurements, r²SCAN's electronic permittivity was typically 5% off (HSE06's 2%), at worst 31% high or 66% low, and the top frequency 3%. Across 120 crystals, r²SCAN's static permittivity was typically 4% off below 20, and 21% above. Our DFT code gives the electrons' response and force constants. A repeat uses VASP. Our own scripts take slopes where runs give only forces or Berry phases, impose symmetry and sum rules, find the modes, and apply Gonze and Lee's formulas."}, "notes": ["Our DFT code calculated the vibrations at Γ and the Born charges in r²SCAN+D4, from the forces and the Berry phases with atoms moved, for the relaxed crystal, in its magnetic order. Perturbation theory here doesn't take that functional with spin, so the electronic permittivity is HSE06's, on the same structure. In our tests HSE06's electronic permittivity was 5% below the measured one in MnO, and 7 to 25% below PBEsol+U's in four oxides."], "structure": {"cell": {"a": 3.456, "c": 17.316}, "sites": [["Ni", "3a", 0, 0, 0], ["Cl", "6c", 0, 0, 0.2573]], "relaxed_in": "r²SCAN+D4", "starting_structure": "a measured one from the Crystallography Open Database"}, "values": {"electronic_permittivity": "3.56 (in HSE06, on the structure from r²SCAN+D4)", "static_permittivity": 5.2, "refractive_index": "1.887 (in HSE06, on the structure from r²SCAN+D4)", "birefringence": "0.237 (in HSE06, on the structure from r²SCAN+D4)", "lowest_optical_vibration_at_Γ_in_cm⁻¹": "175 (in r²SCAN+D4)", "highest_vibration_at_Γ_without_the_longitudinal_shift_in_cm⁻¹": "276 (in r²SCAN+D4)", "highest_vibration_at_Γ_with_the_longitudinal_shift_in_cm⁻¹": 291}, "notes_on_the_results": {"notes": ["Electronic permittivity ε∞, with the ions held: 3.85 in the plane of a and b and 2.98 along c, with a mean of 3.56. Well below the gap and above the vibrations, the mean gives a refractive index of 1.887, and the birefringence is 0.237, with the lower index for a field along c.", "Born charges in e, as means over directions: Ni +1.76 (principal values +0.98, +2.15 and +2.15), Cl −0.88 (principal values −1.07, −1.07 and −0.49).", "Static permittivity, with the ions free and the cell held: 6.18 in the plane of a and b and 3.30 along c, with a mean of 5.22. Of the 1.66 that the ions add to the mean, 1.55 comes from the vibration at 225 cm⁻¹ (kinetic energy 55% Ni and 45% Cl). The polar vibrations' mean frequency, weighted by what each adds and taken over inverse squares, is 228 cm⁻¹.", "Optical vibrations at Γ, without the longitudinal shift, in cm⁻¹: 175 (×2), 225* (×2), 270, 276*. Those marked * are infrared-active. The lowest one's kinetic energy is 100% Cl, and the highest one's 55% Ni and 45% Cl. With the field that a long polar wave brings, the highest frequency in any direction is 291 cm⁻¹.", "For comparison, the crystal was relaxed again and calculated wholly in PBEsol, with a U of 6.2 eV on Ni, without dispersion forces. Its volume there is 8.4% larger. That gives a mean electronic permittivity of 3.55 and a static one of 5.12, with the lowest vibration at 167 cm⁻¹."]}, "run_times": {"this_calculation": ["Our DFT code, r²SCAN+D4 finite-difference Γ-point phonons with their ground state (6 atoms, 128 k-points, spin-polarised): 35 s on 16 vCPUs (AMD EPYC).", "Our DFT code, r²SCAN+D4 single point with Berry-phase polarisation (6 atoms, 9×9×9 k-mesh, spin-polarised): 41 s on 4 vCPUs (AMD EPYC).", "Our DFT code, r²SCAN+D4 single point with Berry-phase polarisation, 3 runs (6 atoms, 9×9×9 k-mesh, spin-polarised): 29 to 38 s each on 16 vCPUs (AMD EPYC), summing to 97 s.", "Our DFT code, HSE06 single point (6 atoms, 49 k-points, spin-polarised): 17 s on 16 vCPUs (AMD EPYC).", "Our DFT code, HSE06 DFPT permittivity and Born charges with their ground state (6 atoms, 49 k-points, 64-point k-mesh for the field's response in a reduced basis, 4×4×4 k-mesh for the exact exchange in that response, spin-polarised): 19 min on 32 vCPUs (AMD EPYC).", "Our DFT code, PBEsol+U single point (6 atoms, 100 k-points, spin-polarised): 3 s on 4 vCPUs (AMD EPYC).", "Our DFT code, PBEsol+U relaxation, 3 runs (6 atoms, spin-polarised): from 7 s (100 k-points, 2 steps) to 21 s (100 k-points, 12 steps) on 4 vCPUs (AMD EPYC), summing to 42 s.", "Our DFT code, PBEsol+U single point with band energies, 3 runs (6 atoms, 289 k-points, spin-polarised): from 10 s (bands at 57 k-points) to 18 s (bands at 60 k-points) on 4 vCPUs (AMD EPYC), summing to 43 s.", "Our DFT code, PBEsol+U DFPT Γ-point phonons, permittivity and Born charges with their ground state (6 atoms, 128 k-points, 128-point k-mesh for the field's response in a reduced basis, spin-polarised): 63 s on 16 vCPUs (AMD EPYC).", "Together these used 11 vCPU-hours."]}}